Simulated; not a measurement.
{"formula": "Rb3NaMnCl6", "space_group": "R-3m", "property": "effective masses", "method": {"name": "r²SCAN+U+rVV10 without spin–orbit coupling or phonons, as the bare bands' conductivity masses, averaged over each edge's carriers at 300 K", "program": "The DFT code and BoltzTraP2 26.3.1", "known_error": "We have no test on magnets, whose masses depend strongly on the functional and the U."}, "notes": ["A carrier's mass is the harmonic mean over directions.", "The distance to the next band is the least at one k-point, among the states within 0.1 eV of the edge.", "The masses are averaged over magnetic domains.", "The moments are held in their order, which a real crystal may have lost at 300 K. Another order, even of nearly the same energy, can halve or double a heavy mass.", "These masses can depend strongly on the U, and with the same U two codes differed by a quarter in one of our tests. Real carriers in such a crystal may hop as small polarons, which are left out.", "The remaining notes are on the crystal's structure and ground state.", "In our tests on five chlorides and bromides, the gap in r²SCAN with a U was up to 1.5 eV too narrow.", "r²SCAN+U+rVV10 can choose the wrong magnetic order, or give one to a crystal that really has none."], "caution": "The crystal's structure or ground state is in some doubt; see the notes after the results.", "values": {"electron_mass_mₑ": 0.47, "electron_masses_by_direction_mₑ": {"in the ab plane": 0.46, "along c": 0.5}, "electron_density_of_states_mass_mₑ": 0.46, "effective_density_of_conduction_states_at_300_K_per_cm3": 7.9e+18, "distance_to_the_next_conduction_band_of_its_spin_eV": 0.47, "hole_mass_mₑ": 2.4, "hole_masses_by_direction_mₑ": {"in the ab plane": 2.2, "along c": 3.2}, "hole_density_of_states_mass_mₑ": 7.0, "effective_density_of_valence_states_at_300_K_per_cm3": 4.6e+20, "distance_to_the_next_valence_band_of_its_spin_eV": 0.04}, "structure": {"cell": {"a": 13.213, "c": 6.75}, "sites": [["Rb", "9d", 0.5, 0, 0.5], ["Na", "3b", 0, 0, 0.5], ["Mn", "3a", 0, 0, 0], ["Cl", "18h", 0.0899, 0.9101, 0.2277]], "relaxed_in": "r²SCAN+U+rVV10 (U = 1.7 eV on Mn)", "starting_structure": "a calculated one, made by putting other elements into a structure from the Materials Project or the Crystallography Open Database and relaxing it with the learned potential PET-OMat"}, "ground_state": {"method": "r²SCAN+U+rVV10", "program": "dft", "energy_above_hull_meV_per_atom": 61, "magnetic_order": "antiferromagnetic", "kind_of_order_is_decided_in_this_method": false}, "notes_on_the_results": {"notes": ["The magnetic cell is twice as large as the crystal's primitive cell. That folds the bands, so the next band can be the same one, brought from another wavevector.", "The remaining notes are on the crystal's structure and ground state.", "The magnetic order is undecided, since the lowest states are too close to rank with confidence.", "The gap depends on the order: in r²SCAN+U+rVV10 and on the same k-points, another state, with a net moment of 5.0 μB per formula unit, has a gap that is 0.17 eV narrower."]}, "run_times": {"this_property": ["r²SCAN+U+rVV10 single point with band energies, 5 runs (22 atoms, 80 k-points, spin-polarised): from 35 s (bands at 32 k-points) to 2.0 min (bands at 230 k-points) on 16 vCPUs, summing to 5.6 min.", "BoltzTraP2, band interpolation and Boltzmann transport (22 atoms, 8 bands, 484 irreducible k-points): 3 s on 4 vCPUs (Intel Xeon).", "Together these used 90 vCPU-minutes."]}}